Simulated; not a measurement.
{"formula": "CsAuPuTe3", "space_group": "P2_1/m", "property": "magnetic ground state among collinear orders", "method": {"name": "r²SCAN+rVV10", "program": "dft", "known_error": "On compounds of Ce, Yb and the actinides in our tests, it told rightly whether a magnet has a net moment or is an antiferromagnet in 29 of 41, and gave moments to 30 of 43 that have no magnetic order."}, "notes": ["The moments are spins alone, and a site's is that within a sphere whose radius is about 0.4 of its atom's shortest bond.", "A label such as Te1 counts that element's sites, in the structure's order.", "A partly filled 5f shell has several states in r²SCAN, and a calculation can end in one that is up to 0.1 eV per atom above the lowest, with another gap and another ranking of the magnetic orders. An order of the 5f electrons can distort a crystal far more here than it really does: in our tests it strained a cubic one by 3.5%.", "The moments on plutonium are the spins alone, without the orbital moment, which opposes the spin and is usually as large or larger. The real moments on plutonium, and their order, may be quite different, or they may vanish. With five 5f electrons plutonium's real moment is about 1 μB at most, and with six it is zero, so a larger spin here doesn't mean a larger real moment.", "Spin–orbit coupling, which is left out, splits the 5f bands of plutonium, and may change the band gap markedly.", "Without spin–orbit coupling, a narrow gap in r²SCAN+rVV10 of a compound of Sb, Te, Hg or Tl can be too wide as well as too narrow."], "caution": "Some of these results are doubtful; see the notes after them.", "structure": {"cell": {"a": 4.446, "b": 11.437, "c": 8.548, "beta": 104.63}, "sites": [["Cs", "2e", 0.2385, 0.25, 0.5004], ["Au", "2e", 0.5033, 0.25, 0.081], ["Pu", "2a", 0, 0, 0], ["Te", "2e", 0.9169, 0.25, 0.8743], ["Te", "4f", 0.3795, 0.5457, 0.7495]], "relaxed_in": "r²SCAN+rVV10", "starting_structure": "a calculated one from the Alexandria database"}, "values": {"magnetic_order": "antiferromagnetic", "kind_of_order_is_decided_in_this_method": true, "net_moment_μB_per_formula_unit": 0.0, "site_moments_μB": {"Pu": [4.61, -4.61], "Te1": [0.12, -0.12]}}, "ground_state": {"method": "r²SCAN+rVV10", "program": "dft", "energy_above_hull_meV_per_atom": 0}, "notes_on_the_results": {"notes": ["By their coarse meshes of k-points, the list's energies can be several meV off.", "The crystal's relaxation began in space group Cmcm with 12 atoms in the primitive cell, and didn't keep that symmetry.", "Spins are opposed in all of the Pu–Pu pairs at 4.45 Å and in none at 5.72 Å. The spins form alternating (100) layers, 4.3 Å apart.", "This is the lowest state found from nine collinear starts. The list's distances and energies, per Pu, are from rougher runs with fewer k-points, on the structure relaxed from parallel spins. With the two compared states relaxed and with the full k-points, this state lies 5.7 meV per Pu below parallel spins. The order that is lowest in the list ends 3.8 meV per Pu above this one. The list leaves out further states, from +15.7 up.", "Its bands and formation energy have no values with spin–orbit coupling, since the further runs for that didn't find the crystal's gap again, even without the coupling.", "The sizes of their spin moments in μB with the coupling, and in brackets without it, are: Pu 4.31 (4.59)."]}}